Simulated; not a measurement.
{"material": "Ag(111) on WO₃(010) (monoclinic tungsten trioxide structure)", "family": "metal films on oxides and halides", "design": {"metal": "Ag(111)", "substrate": "WO3(010)"}, "interface": "Ag(111) on WO₃(010) (monoclinic tungsten trioxide structure)", "metal_structure": "fcc", "model": "A clean film on a clean face, at 0 K. It is strained to a common cell with at least six of its atoms to a layer, and never to a smaller one or a multiple of that, even where the two lattices match, so it usually meets the face at many different sites. The work of adhesion is the work to part them, or twice the metal's surface energy if that is less. The contact angle follows from it by the Young–Dupré equation.", "method": "r²SCAN+rVV10 with PAW at 450 eV, in the DFT code. The learned potential PET-MAD searched for the face's reconstruction and the film's placing, and DFT relaxed the lowest that it found, with the ceramic's lower half held and the film's outer layers rigid. There is no dipole correction. Each material's crystal and surface energy, and an insulator's band edges, were calculated once beforehand, and aren't among this design's timed runs.", "check_against_measurements": {"summary": "The work of adhesion was compared with published wetting, mostly read at second hand (Harding 1970, Ogino 1973, Li 1992, Gladkikh 2015, and others). Nearly all is of liquid drops, whose works were divided by 0.78, the median ratio of the liquids' measured tensions to the calculated surface energies. On 46 pairs, changes were 0.73 J/m² off, against 0.84 for predicting none, but changes of substrate alone were no better than predicting none, and Fe, Co and Ni on silica came out about 1 J/m² too low. So the least change is supported only for a change of metal. A single contact angle, fitted to all pairs, does better, at 0.60. Pairs that reacted in the laboratory were left out, though some are allowed here, such as Ti on MgO. The angle was not scored, and the height and the barrier are unchecked. Three pairs that were found later, on Y₂O₃ and BaTiO₃, were missed by 0.4 to 0.6 J/m², and leave those figures nearly as they are. Only 16 of the listed crystals were compared, so the rest are unchecked, as are films of Sb, Bi and compounds.", "properties": {"work of adhesion": {"bar": "missed, with an error in a change of 0.73 J/m² where at most 0.45 was allowed, and 73% of signs right where 80% were needed", "least_change_taken_as_resolved": "0.8 J/m²"}}, "failed": {"a work of adhesion's change between two substrates": "an error in a change of 0.68 J/m², against a bar of 0.45 and 0.60 for predicting no change"}}, "warnings": ["A barrier below about 1 eV may be no barrier at all, since r²SCAN's Fermi level stops near its own conduction edge, which lies up to 0.8 eV below HSE06's.", "There is no Hubbard U, and no spin unless the metal is a magnet, so electrons that pass to the oxide's cations are poorly described."], "work_of_adhesion_J_per_m2": 0.63, "work_to_part_J_per_m2": 0.63, "work_to_part_before_sides_relax_J_per_m2": 0.81, "work_to_part_by_PET_MAD_J_per_m2": 0.39, "given_back_as_sides_relax_J_per_m2": {"film": 0.02, "ceramic": 0.16}, "contact_angle_degrees": 120, "metal_surface_energy_J_per_m2": 1.24, "ceramic_surface_energy_mean_of_both_faces_J_per_m2": 0.78, "first_layer_above_highest_ceramic_atom_angstrom": 1.76, "first_layer_to_nearest_ceramic_atom": {"Ag–O": {"least_angstrom": 2.22, "mean_angstrom": 2.87, "film_atoms": 15, "film_atoms_near_the_least": 7, "near_means_within_angstrom": 0.35}, "Ag–W": {"least_angstrom": 3.74, "mean_angstrom": 4.1, "film_atoms": 15, "film_atoms_near_the_least": 8, "near_means_within_angstrom": 0.35}}, "in_the_top_angstrom_of_a_cell_of_the_bare_face": "2 O", "area_angstrom2": 110.9, "film_principal_strains": [0.0272, 0.0004], "angle_as_laid_between_film_shortest_in_plane_bond_and_face_shortest_repeat_degrees": 0.0, "k_mesh": [3, 3, 1], "electron_barrier_with_HSE06_edges_eV": 0.13, "ceramic_HSE06_gap_on_its_mesh_eV": 3.1, "barrier_range_over_the_middle_atoms_eV": 0.51, "barrier_definition": "The bulk's HSE06 conduction edge, lined up on the electrostatic potential at the slab's middle atoms, less the slab's r²SCAN+rVV10 Fermi level. The range is the span of those atoms' line-ups. That span is between single sites of a thin, relaxed slab, and isn't the mean's error. In 173 test designs the innermost atoms alone moved the mean by at most about 0.25 eV.", "bulk_HSE06_and_r2SCAN_edges_seconds_on_16_CPUs": 1172, "crystals": ["WO₃ is indexed in P21/c, with a = 7.277 Å, b = 7.432 Å, c = 10.402 Å, β = 132.9°, as DFT relaxed it. It started from the Crystallography Open Database's entry 2106382, which PET-MAD relaxed first."], "structure_relaxed_by_PET_MAD": {"cell_angstrom": [[-10.402, 0.0, 0.0], [-0.491, -10.657, 0.0], [0.0, 0.0, 35.752]], "elements": ["O", "O", "O", "O", "O", "O", "O", "O", "O", "O", "W", "W", "O", "O", "W", "W", "W", "W", "O", "O", "W", "W", "O", "O", "O", "O", "O", "O", "O", "O", "O", "O", "O", "O", "O", "O", "O", "O", "O", "O", "O", "O", "W", "W", "O", "O", "W", "W", "W", "W", "O", "O", "W", "W", "O", "O", "O", "O", "O", "O", "O", "O", "O", "O", "O", "O", "O", "O", "O", "O", "O", "O", "O", "O", "W", "W", "O", "O", "W", "W", "W", "W", "O", "O", "W", "W", "O", "O", "O", "O", "O", "O", "O", "O", "O", "O", "O", "O", "O", "O", "O", "O", "O", "O", "O", "O", "W", "W", "O", "O", "W", "W", "W", "W", "O", "O", "W", "W", "O", "O", "O", "O", "O", "O", "O", "O", "O", "O", "Ag", "Ag", "Ag", "Ag", "Ag", "Ag", "Ag", "Ag", "Ag", "Ag", "Ag", "Ag", "Ag", "Ag", "Ag", "Ag", "Ag", "Ag", "Ag", "Ag", "Ag", "Ag", "Ag", "Ag", "Ag", "Ag", "Ag", "Ag", "Ag", "Ag", "Ag", "Ag", "Ag", "Ag", "Ag", "Ag", "Ag", "Ag", "Ag", "Ag", "Ag", "Ag", "Ag", "Ag", "Ag", "Ag", "Ag", "Ag", "Ag", "Ag", "Ag", "Ag", "Ag", "Ag", "Ag", "Ag", "Ag", "Ag", "Ag", "Ag"], "positions_angstrom": [[-8.377, -10.39, 5.506], [-2.93, -5.062, 5.506], [-5.122, -7.87, 5.5], [-10.078, -2.541, 5.5], [-6.612, -3.973, 7.449], [-1.656, -9.302, 7.449], [-1.372, -1.205, 7.168], [-6.818, -6.534, 7.168], [-6.393, -1.299, 7.172], [-1.437, -6.628, 7.172], [-2.588, -0.074, 7.977], [-8.034, -5.403, 7.977], [-6.759, -9.204, 7.33], [-1.313, -3.875, 7.33], [-5.461, -2.696, 7.947], [-0.505, -8.024, 7.947], [-5.316, -7.783, 7.171], [-10.271, -2.454, 7.171], [-3.939, -1.248, 7.955], [-9.386, -6.576, 7.955], [-8.098, -10.426, 7.167], [-2.652, -5.098, 7.167], [-4.166, -9.262, 7.634], [-9.122, -3.933, 7.634], [-9.434, -9.123, 7.674], [-3.988, -3.794, 7.674], [-4.087, -6.492, 7.599], [-9.043, -1.163, 7.599], [-5.77, -2.612, 9.642], [-0.814, -7.94, 9.642], [-2.152, -0.018, 9.65], [-7.598, -5.347, 9.65], [-7.841, -10.633, 9.49], [-2.395, -5.304, 9.49], [-5.746, -7.77, 9.48], [-0.299, -2.441, 9.48], [-4.104, -1.154, 11.272], [-9.55, -6.483, 11.272], [-4.126, -9.114, 11.218], [-9.081, -3.785, 11.218], [-9.368, -9.124, 11.185], [-3.922, -3.795, 11.185], [-2.76, -0.066, 11.748], [-8.206, -5.394, 11.748], [-9.214, -1.071, 11.279], [-4.259, -6.399, 11.279], [-5.391, -2.744, 11.793], [-0.436, -8.072, 11.793], [-5.416, -7.758, 11.188], [-10.371, -2.43, 11.188], [-1.587, -9.434, 11.836], [-6.543, -4.106, 11.836], [-8.059, -10.465, 11.204], [-2.613, -5.136, 11.204], [-1.448, -1.425, 11.801], [-6.894, -6.754, 11.801], [-6.691, -1.37, 11.801], [-1.736, -6.699, 11.801], [-6.713, -9.351, 11.624], [-1.267, -4.022, 11.624], [-4.888, -2.607, 13.429], [-10.335, -7.936, 13.429], [-3.487, -10.547, 13.436], [-8.442, -5.219, 13.436], [-8.688, -10.547, 13.567], [-3.242, -5.219, 13.567], [-5.134, -7.936, 13.574], [-10.089, -2.607, 13.574], [-6.489, -4.028, 15.319], [-1.533, -9.37, 15.342], [-1.519, -1.37, 15.186], [-6.963, -6.704, 15.172], [-6.641, -1.45, 15.191], [-1.689, -6.78, 15.181], [-2.891, -10.458, 15.738], [-7.843, -5.126, 15.698], [-6.802, -9.438, 15.189], [-1.359, -4.109, 15.176], [-5.158, -2.459, 15.758], [-10.606, -7.791, 15.741], [-5.659, -8.065, 15.194], [-0.217, -2.736, 15.192], [-4.028, -1.094, 15.723], [-9.474, -6.427, 15.718], [-7.95, -0.093, 15.239], [-2.994, -5.422, 15.239], [-4.194, -9.14, 15.822], [-9.156, -3.816, 15.824], [-9.333, -9.143, 15.793], [-3.89, -3.812, 15.79], [-4.344, -6.503, 15.736], [-9.299, -1.177, 15.735], [-5.502, -2.482, 17.512], [-0.578, -7.815, 17.486], [-2.672, -10.627, 17.499], [-7.584, -5.318, 17.451], [-7.302, -0.076, 17.357], [-2.348, -5.371, 17.357], [-6.058, -7.914, 17.37], [-0.667, -2.574, 17.345], [-3.852, -1.191, 19.293], [-9.285, -6.536, 19.163], [-4.25, -9.148, 19.232], [-9.189, -3.83, 19.038], [-9.392, -9.281, 19.198], [-3.918, -3.936, 19.26], [-2.893, -10.44, 19.621], [-7.872, -5.113, 19.544], [-9.125, -1.28, 19.094], [-4.164, -6.591, 19.073], [-5.087, -2.472, 19.615], [-10.516, -7.79, 19.575], [-5.715, -8.018, 19.046], [-0.256, -2.692, 19.004], [-1.581, -9.198, 19.615], [-6.543, -3.884, 19.598], [-7.774, -0.087, 19.009], [-2.811, -5.408, 19.012], [-1.191, -1.279, 19.775], [-6.64, -6.609, 19.811], [-6.552, -1.209, 19.831], [-1.581, -6.53, 19.82], [-6.878, -9.292, 19.596], [-1.388, -3.962, 19.609], [-4.887, -2.602, 21.372], [-10.213, -7.869, 21.314], [-3.244, -10.461, 21.357], [-8.378, -5.107, 21.225], [-8.528, -7.63, 23.183], [-5.734, -6.909, 23.192], [-13.34, -6.196, 23.196], [-10.547, -5.455, 23.19], [-9.367, -10.487, 23.223], [-6.589, -9.721, 23.187], [-3.798, -8.984, 23.198], [-11.398, -8.341, 23.252], [-10.194, -13.268, 23.218], [-7.411, -12.553, 23.193], [-4.578, -11.851, 23.2], [-12.149, -11.194, 23.208], [-7.694, -4.745, 23.307], [-5.38, -14.779, 23.212], [-12.966, -14.027, 23.203], [-10.173, -7.117, 25.538], [-7.375, -6.425, 25.546], [-4.567, -5.69, 25.548], [-12.154, -4.994, 25.549], [-11.005, -9.968, 25.549], [-8.196, -9.242, 25.55], [-5.38, -8.544, 25.549], [-12.983, -7.842, 25.544], [-11.826, -12.798, 25.554], [-9.001, -12.1, 25.568], [-6.199, -11.382, 25.529], [-13.812, -10.679, 25.532], [-9.847, -14.94, 25.563], [-7.026, -14.223, 25.542], [-4.223, -13.507, 25.534], [-11.804, -6.634, 27.899], [-8.997, -5.923, 27.899], [-6.191, -5.213, 27.899], [-3.384, -4.502, 27.899], [-12.628, -9.476, 27.899], [-9.821, -8.765, 27.899], [-7.015, -8.055, 27.899], [-4.208, -7.344, 27.899], [-13.452, -12.318, 27.899], [-10.646, -11.607, 27.899], [-7.839, -10.897, 27.899], [-5.033, -10.186, 27.899], [-11.47, -14.449, 27.899], [-8.664, -13.739, 27.899], [-5.857, -13.028, 27.899], [-8.611, -7.581, 30.252], [-5.805, -6.871, 30.252], [-13.4, -6.16, 30.252], [-10.593, -5.45, 30.252], [-9.436, -10.423, 30.252], [-6.629, -9.712, 30.252], [-3.822, -9.002, 30.252], [-11.418, -8.292, 30.252], [-10.26, -13.265, 30.252], [-7.453, -12.554, 30.252], [-4.647, -11.844, 30.252], [-12.242, -11.134, 30.252], [-7.787, -4.739, 30.252], [-5.471, -14.686, 30.252], [-13.066, -13.975, 30.252]]}, "structure_relaxed_by_DFT": {"cell_angstrom": [[-10.402, 0.0, 0.0], [-0.491, -10.657, 0.0], [0.0, 0.0, 35.752]], "elements": ["O", "O", "O", "O", "O", "O", "O", "O", "O", "O", "W", "W", "O", "O", "W", "W", "W", "W", "O", "O", "W", "W", "O", "O", "O", "O", "O", "O", "O", "O", "O", "O", "O", "O", "O", "O", "O", "O", "O", "O", "O", "O", "W", "W", "O", "O", "W", "W", "W", "W", "O", "O", "W", "W", "O", "O", "O", "O", "O", "O", "O", "O", "O", "O", "O", "O", "O", "O", "O", "O", "O", "O", "O", "O", "W", "W", "O", "O", "W", "W", "W", "W", "O", "O", "W", "W", "O", "O", "O", "O", "O", "O", "O", "O", "O", "O", "O", "O", "O", "O", "O", "O", "O", "O", "O", "O", "W", "W", "O", "O", "W", "W", "W", "W", "O", "O", "W", "W", "O", "O", "O", "O", "O", "O", "O", "O", "O", "O", "Ag", "Ag", "Ag", "Ag", "Ag", "Ag", "Ag", "Ag", "Ag", "Ag", "Ag", "Ag", "Ag", "Ag", "Ag", "Ag", "Ag", "Ag", "Ag", "Ag", "Ag", "Ag", "Ag", "Ag", "Ag", "Ag", "Ag", "Ag", "Ag", "Ag", "Ag", "Ag", "Ag", "Ag", "Ag", "Ag", "Ag", "Ag", "Ag", "Ag", "Ag", "Ag", "Ag", "Ag", "Ag", "Ag", "Ag", "Ag", "Ag", "Ag", "Ag", "Ag", "Ag", "Ag", "Ag", "Ag", "Ag", "Ag", "Ag", "Ag"], "positions_angstrom": [[-8.377, -10.39, 5.506], [-2.93, -5.062, 5.506], [-5.122, -7.87, 5.5], [-10.078, -2.541, 5.5], [-6.612, -3.973, 7.449], [-1.656, -9.302, 7.449], [-1.372, -1.205, 7.168], [-6.818, -6.534, 7.168], [-6.393, -1.299, 7.172], [-1.437, -6.628, 7.172], [-2.588, -0.074, 7.977], [-8.034, -5.403, 7.977], [-6.759, -9.204, 7.33], [-1.313, -3.875, 7.33], [-5.461, -2.696, 7.947], [-0.505, -8.024, 7.947], [-5.316, -7.783, 7.171], [-10.271, -2.454, 7.171], [-3.939, -1.248, 7.955], [-9.386, -6.576, 7.955], [-8.098, -10.426, 7.167], [-2.652, -5.098, 7.167], [-4.166, -9.262, 7.634], [-9.122, -3.933, 7.634], [-9.434, -9.123, 7.674], [-3.988, -3.794, 7.674], [-4.087, -6.492, 7.599], [-9.043, -1.163, 7.599], [-5.77, -2.612, 9.642], [-0.814, -7.94, 9.642], [-2.152, -0.018, 9.65], [-7.598, -5.347, 9.65], [-7.841, -10.633, 9.49], [-2.395, -5.304, 9.49], [-5.746, -7.77, 9.48], [-0.299, -2.441, 9.48], [-4.104, -1.154, 11.272], [-9.55, -6.483, 11.272], [-4.126, -9.114, 11.218], [-9.081, -3.785, 11.218], [-9.368, -9.124, 11.185], [-3.922, -3.795, 11.185], [-2.76, -0.066, 11.748], [-8.206, -5.394, 11.748], [-9.214, -1.071, 11.279], [-4.259, -6.399, 11.279], [-5.391, -2.744, 11.793], [-0.436, -8.072, 11.793], [-5.416, -7.758, 11.188], [-10.371, -2.43, 11.188], [-1.587, -9.434, 11.836], [-6.543, -4.106, 11.836], [-8.059, -10.465, 11.204], [-2.613, -5.136, 11.204], [-1.448, -1.425, 11.801], [-6.894, -6.754, 11.801], [-6.691, -1.37, 11.801], [-1.736, -6.699, 11.801], [-6.713, -9.351, 11.624], [-1.267, -4.022, 11.624], [-4.888, -2.607, 13.429], [-10.335, -7.936, 13.429], [-3.487, -10.547, 13.436], [-8.442, -5.219, 13.436], [-8.688, -10.547, 13.567], [-3.242, -5.219, 13.567], [-5.134, -7.936, 13.574], [-10.089, -2.607, 13.574], [-6.489, -4.022, 15.345], [-1.532, -9.362, 15.364], [-1.502, -1.359, 15.17], [-6.946, -6.693, 15.16], [-6.644, -1.433, 15.183], [-1.692, -6.761, 15.175], [-2.883, -10.474, 15.773], [-7.836, -5.144, 15.74], [-6.801, -9.424, 15.192], [-1.358, -4.095, 15.184], [-5.187, -2.448, 15.795], [-10.636, -7.78, 15.782], [-5.636, -8.057, 15.207], [-0.195, -2.728, 15.206], [-4.025, -1.09, 15.737], [-9.471, -6.422, 15.735], [-7.95, -0.065, 15.249], [-2.994, -5.393, 15.248], [-4.178, -9.135, 15.814], [-9.14, -3.809, 15.82], [-9.348, -9.13, 15.79], [-3.905, -3.799, 15.786], [-4.343, -6.493, 15.716], [-9.298, -1.166, 15.715], [-5.536, -2.472, 17.525], [-0.613, -7.805, 17.503], [-2.66, -10.641, 17.511], [-7.573, -5.333, 17.469], [-7.348, -0.068, 17.342], [-2.401, -5.37, 17.35], [-5.982, -7.868, 17.351], [-0.587, -2.514, 17.328], [-3.873, -1.194, 19.331], [-9.314, -6.535, 19.178], [-4.248, -9.162, 19.252], [-9.191, -3.841, 19.052], [-9.4, -9.264, 19.242], [-3.936, -3.927, 19.314], [-2.931, -10.473, 19.692], [-7.915, -5.147, 19.605], [-9.126, -1.258, 19.129], [-4.167, -6.575, 19.121], [-5.132, -2.49, 19.689], [-10.554, -7.805, 19.648], [-5.658, -7.967, 19.038], [-0.204, -2.641, 19.0], [-1.589, -9.212, 19.669], [-6.562, -3.894, 19.646], [-7.747, -0.037, 19.018], [-2.787, -5.361, 19.031], [-1.229, -1.298, 19.804], [-6.681, -6.627, 19.831], [-6.559, -1.198, 19.848], [-1.591, -6.523, 19.849], [-6.86, -9.28, 19.512], [-1.383, -3.953, 19.523], [-4.924, -2.581, 21.432], [-10.214, -7.84, 21.366], [-3.269, -10.47, 21.416], [-8.421, -5.127, 21.271], [-8.514, -7.631, 23.174], [-5.741, -6.904, 23.149], [-13.327, -6.19, 23.146], [-10.543, -5.448, 23.176], [-9.362, -10.48, 23.172], [-6.59, -9.724, 23.155], [-3.815, -8.947, 23.185], [-11.423, -8.354, 23.259], [-10.185, -13.281, 23.175], [-7.417, -12.537, 23.172], [-4.571, -11.834, 23.206], [-12.116, -11.219, 23.191], [-7.662, -4.72, 23.316], [-5.359, -14.807, 23.198], [-12.963, -14.026, 23.166], [-10.166, -7.106, 25.492], [-7.374, -6.432, 25.505], [-4.569, -5.698, 25.5], [-12.161, -5.002, 25.493], [-10.998, -9.968, 25.506], [-8.206, -9.252, 25.497], [-5.39, -8.548, 25.501], [-12.987, -7.838, 25.507], [-11.827, -12.807, 25.504], [-9.007, -12.104, 25.508], [-6.198, -11.374, 25.489], [-13.802, -10.671, 25.486], [-9.85, -14.935, 25.517], [-7.01, -14.203, 25.513], [-4.213, -13.504, 25.487], [-11.793, -6.628, 27.823], [-8.986, -5.917, 27.823], [-6.18, -5.207, 27.823], [-3.374, -4.496, 27.823], [-12.617, -9.47, 27.823], [-9.811, -8.759, 27.823], [-7.004, -8.049, 27.823], [-4.198, -7.338, 27.823], [-13.442, -12.312, 27.823], [-10.635, -11.601, 27.823], [-7.829, -10.891, 27.823], [-5.022, -10.18, 27.823], [-11.459, -14.443, 27.823], [-8.653, -13.733, 27.823], [-5.846, -13.022, 27.823], [-8.601, -7.575, 30.176], [-5.794, -6.865, 30.176], [-13.389, -6.154, 30.176], [-10.583, -5.444, 30.176], [-9.425, -10.417, 30.176], [-6.618, -9.707, 30.176], [-3.812, -8.996, 30.176], [-11.407, -8.286, 30.176], [-10.249, -13.259, 30.176], [-7.443, -12.549, 30.176], [-4.636, -11.838, 30.176], [-12.231, -11.128, 30.176], [-7.776, -4.733, 30.176], [-5.46, -14.68, 30.176], [-13.056, -13.97, 30.176]]}, "run_times": ["search of a film's placings with PET-MAD (188 atoms): 185 s on 16 vCPUs (AMD EPYC).", "r²SCAN+rVV10 relaxation of a slab, 5 runs (60 to 188 atoms): 81 to 870 s each on 16 vCPUs (AMD EPYC, Intel Xeon).", "r²SCAN+rVV10 levels of a slab (188 atoms): 281 s on 16 vCPUs (AMD EPYC)."]}